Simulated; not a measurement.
{"formula": "MgFeGeO4", "space_group": "Imma", "property": "effective masses", "method": {"name": "r²SCAN+U without spin–orbit coupling or phonons, as the bare bands' conductivity masses, averaged over each edge's carriers at 300 K", "program": "The DFT code and BoltzTraP2 26.3.1"}, "notes": ["A carrier's mass is the harmonic mean over directions.", "The distance to the next band is the least at one k-point, among the states within 0.1 eV of the edge.", "The moments are held in their order, which a real crystal may have lost at 300 K. Another order, even of nearly the same energy, can halve or double a heavy mass.", "These masses can depend strongly on the U, and with the same U two codes differed by a quarter in one of our tests. Real carriers in such a crystal may hop as small polarons, which are left out.", "The remaining notes are on the crystal's structure and ground state.", "In our tests on oxides, the gap in r²SCAN with a U missed measured ones by 0.5 eV on average, and was about as often too wide as too narrow.", "r²SCAN+U can choose the wrong magnetic order, or give one to a crystal that really has none."], "caution": "Some of these results are doubtful; see the notes after them.", "structure": {"cell": {"a": 5.823, "b": 5.966, "c": 8.368}, "sites": [["Mg", "4a", 0, 0, 0], ["Fe", "4c", 0.25, 0.25, 0.25], ["Ge", "4e", 0, 0.25, 0.6248], ["O", "8h", 0, 0.0079, 0.7492], ["O", "8i", 0.2498, 0.25, 0.9971]], "relaxed_in": "r²SCAN+U (U = 2.5 eV on Fe)", "starting_structure": "a calculated one from the Alexandria database"}, "values": {"electron_mass_mₑ": 0.41, "electron_masses_by_direction_mₑ": {"along a": 0.39, "along c": 0.41, "along b": 0.42}, "electron_density_of_states_mass_mₑ": 0.4, "effective_density_of_conduction_states_at_300_K_per_cm3": 6.3e+18, "distance_to_the_next_conduction_band_of_its_spin_eV": 1.17, "hole_mass_mₑ": 9.3, "hole_masses_by_direction_mₑ": {"along c": 5.0, "along b": 14, "along a": 21}, "hole_density_of_states_mass_mₑ": 10, "effective_density_of_valence_states_at_300_K_per_cm3": 8e+20, "distance_to_the_next_valence_band_of_its_spin_eV": 0.0}, "ground_state": {"method": "r²SCAN+U", "program": "dft", "energy_above_hull_meV_per_atom": 0, "magnetic_order": "antiferromagnetic"}, "notes_on_the_results": {"notes": ["The magnetic cell is twice as large as the crystal's primitive cell. That folds the bands, so the next band can be the same one, brought from another wavevector."], "on_the_method": {"known_error": "We have no test on magnets or on bands as narrow as its holes', whose masses depend strongly on the functional and the U, and whose real carriers often hop as small polarons."}}, "run_times": {"this_property": ["r²SCAN+U single point with band energies, 6 runs (28 atoms, 150 k-points, spin-polarised): from 25 s (bands at 29 k-points) to 88 s (bands at 239 k-points) on 16 vCPUs (AMD EPYC), summing to 6.0 min.", "BoltzTraP2, band interpolation and Boltzmann transport (28 atoms, 6 bands, 534 irreducible k-points): 17 s on 4 vCPUs (AMD EPYC).", "Together these used 96 vCPU-minutes."]}}